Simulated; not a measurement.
{"formula": "HfS3", "space_group": "P2_1/m", "property": "surface energy and band edges", "of": {"face": "(1 0 -1)", "termination": "half a plane of S, with Hf at 1.57 Å, half a plane of S at 1.91 Å and S at 2.32 Å beneath it as cut"}, "method": {"name": "r²SCAN+rVV10 on a slab, with HSE06 for the band edges that are marked so", "program": "dft", "known_error": "In our tests on ten faces, ionisation energies were on average 0.4 eV off in HSE06 and 0.8 in r²SCAN, and up to 1.1 and 1.7 too low (MgO), and seven faces' affinities 0.3 and 0.4 eV off on average, and up to 0.9 and 1.2; the surface energy is untested."}, "notes": ["Layers, chains or molecules can stay where the learned potential left them, with forces under the limit, so the outer atoms' moves are unsure.", "The cut isn't flat, but goes round some atoms.", "The cut breaks 5.7 Hf–S (2.71 Å) bonds per nm², for the two new faces together.", "The slab is bare and stoichiometric. A learned potential (PET-OMat) chose its cut and starting positions, from which r²SCAN+rVV10 relaxed it, with its middle held. A reconstruction may have been missed.", "The values leave out spin–orbit coupling.", "The remaining notes are on the crystal's structure and ground state.", "The gap in r²SCAN+rVV10 is typically 20 to 30% too narrow, by our tests."], "values": {"surface_energy_J_per_m2": 0.47, "ionisation_energy_eV": 5.93, "electron_affinity_eV": 4.51, "ionisation_energy_hse06_eV": 6.25, "electron_affinity_hse06_eV": 4.29, "gap_at_face_eV": 1.42, "tensile_surface_stress_averaged_over_directions_N_per_m": 0.2, "outer_atoms_move_out_from_slab_middle_A": {"S": 0.0}}, "structure": {"cell": {"a": 5.104, "b": 3.596, "c": 8.987, "beta": 97.43}, "sites": [["Hf", "2e", 0.2149, 0.25, 0.3453], ["S", "2e", 0.0302, 0.25, 0.8277], ["S", "2e", 0.6233, 0.25, 0.8301], ["S", "2e", 0.7377, 0.25, 0.4466]], "relaxed_in": "r²SCAN+rVV10", "starting_structure": "a calculated one from the Materials Project", "slab": {"atoms": 40, "thickness_A": 23.3, "surface_cell": {"a": 3.6, "b": 9.74, "gamma": 90.0}}}, "ground_state": {"method": "r²SCAN+rVV10", "program": "dft", "energy_above_hull_meV_per_atom": 0, "magnetic_order": "none"}, "notes_on_the_results": {"notes": ["Another cut of this face gives 0.41 J/m²."]}, "run_times": {"this_property": ["The learned potential PET-OMat, first guess at the structure, which DFT may not use (8 atoms): 11 s on 4 vCPUs (AMD EPYC).", "The learned potential PET-OMat, screening and relaxations of candidate slabs, 3 runs (at most 128 atoms): from 41 s (1 face) to 1.9 min (13 faces) on 16 vCPUs (Intel Xeon), summing to 3.8 min.", "r²SCAN+rVV10 relaxation in a fixed cell, 8 runs (cell with vacuum): from 19 s (24 atoms, 20 k-points, 2 steps) to 3.2 min (40 atoms, 10 k-points, 5 steps) on 16 vCPUs, summing to 10 min.", "r²SCAN+rVV10 single point, 9 runs: from 9 s (8 atoms, 72 k-points) to 2.8 min (24 atoms, 12 k-points, cell with vacuum) on 4 vCPUs, summing to 9.2 min.", "r²SCAN+rVV10 single point, 6 runs (cell with vacuum): from 13 s (24 atoms, 24 k-points) to 50 s (40 atoms, 18 k-points) on 16 vCPUs, summing to 3.0 min.", "r²SCAN+rVV10 single point with band energies, 4 runs (cell with vacuum): from 21 s (24 atoms, 24 k-points, bands at 37 k-points) to 2.2 min (40 atoms, 18 k-points, bands at 23 k-points) on 16 vCPUs, summing to 5.4 min.", "r²SCAN+rVV10 single point with band energies, 2 runs (8 atoms, bands at 1 k-point): 13 s (96 k-points) and 34 s (50 k-points) on 4 vCPUs (Intel Xeon).", "HSE06 single point with band energies (8 atoms, 96 k-points, bands at 4 k-points): 1.8 min on 16 vCPUs (AMD EPYC).", "HSE06 single point, 4 runs (cell with vacuum): from 41 s (16 atoms, 12 k-points) to 9.9 min (24 atoms, 8 k-points) on 16 vCPUs, summing to 20 min.", "Together these used 12 vCPU-hours.", "These runs were for 4 cuts of its faces together."]}}